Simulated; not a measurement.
{"fragment": "HCN", "formula": "CHN", "face": "tetragonal MoSi₂(112)", "about": "Part of a network of reactions for the thermal atomic layer deposition of MoSi2 on itself. The slab was cut from the crystal at rev-vdW-DF2's lattice (a = 3.215, c = 7.867 Å), and is 8.3 Å thick, with its lowest 57% of atoms held and Si outermost. In rev-vdW-DF2 it had the lowest surface energy of 19 endings of 9 low-index faces that aren't polar, each in its smallest cell, at chemical potentials midway between those of the film's equilibria with its two neighbouring solids. In rev-vdW-DF2's tests of this slab with Cl, CO and an adatom, a finer k-mesh than the energies' moved an energy of adsorption by up to 0.02 eV (1.8%), a wider cell (where the site was the same) by 0.03 eV (2.3%), and more held layers by 0.09 eV (7.4%), where the percentages are of those energies' mean size. Its outer atoms shift off their symmetric places, in patterns that lie within 0.02 eV a cell of one another. The film is taken to be this form of the crystal, though it may grow in another, or be amorphous.", "method": "Plane-wave PAW DFT. rev-vdW-DF2 made the structures and vibrations, from starts that learned potentials proposed, and r²SCAN+rVV10, optB88-vdW and RPBE are single points on those structures. optB88-vdW is close kin to rev-vdW-DF2, so their agreement shows little, and RPBE has no dispersion, so it binds large fragments too weakly. A star marks what is adsorbed. Each fragment is alone in its cell on a clean face, where a film that grows is crowded and rough. Energies are electronic, with no zero-point energy unless they say so. The slab is Mo24Si60, with its lowest 48 atoms held, in a cell of 1.24 nm² by 22.5 Å, with a dipole correction. Its k-mesh is 2×2 shifted for structures and 3×3 for energies, which are extrapolated from a Gaussian smearing of 0.2 eV. Each energy had a search for lower electronic states. rev-vdW-DF2's also tested for a magnet, and the other methods have spin only where it found one. Free molecules and solids were relaxed in rev-vdW-DF2 too, in cells and meshes of their own, and each method has one cutoff for them and the slab. Atoms count as bonded within 1.22 times the sum of their covalent radii plus 0.1 Å, and hollows of different stacking aren't told apart. Wavenumbers are with the slab held still, so by the reduced mass the stretch of a bond to one of its atoms is too low, by up to about half where that atom is much the lighter.", "search": "The learned potential PET-MAD relaxed 40 starts, which were made by docking it at random sites. It then tried 16 changes to the lowest. Another learned potential relaxed 96 more starts. DFT relaxed 5 of the proposed structures.", "known_errors": ["Against 9 binding energies of H, O and small molecules on Ru, Rh and Ir, derived from measurements, the mean absolute error was 0.33 eV (29% of the mean size) in rev-vdW-DF2, 0.49 (43%) in r²SCAN+rVV10, 0.33 (29%) in optB88-vdW and 0.29 (25%) in RPBE. In rev-vdW-DF2, all of them were too strong. RPBE's error is mostly that of NH₃ and two alkanes, which it binds too weakly or not at all. In rev-vdW-DF2, 7 differences between them of over 0.2 eV (0.61 on average) were 25% off, and 100% had the right sign. So rev-vdW-DF2 missed our pass mark (0.2 eV and 25%, with differences under 50% off and 85% right in sign). Trends between faces are barely tested. No measured case had a halogen, a precursor or a large ligand, or was on Mo or a compound.", "A random 75 early fragments were searched again, about three times as hard and from another seed. In rev-vdW-DF2 that found a state over 0.1 eV lower (3% of a mean formation energy) in 6 of them, by at most 0.8 eV. The larger ones among them had had about 50 to 65 starts on PET-MAD, where later ones have 112."], "adsorption_energy_eV": {"reaction": "HCN(g) → HCN*", "rev-vdW-DF2": -1.66, "r²SCAN+rVV10": -1.81, "optB88-vdW": -1.6, "RPBE": -0.89, "range": "0.92 eV, 62% of their mean size (0.21 eV without RPBE)", "signs": "agree"}, "formation_energy_eV": {"reaction": "CH4(g) + NH3(g) → HCN* + 3 H2(g)", "rev-vdW-DF2": 1.55, "r²SCAN+rVV10": 1.77, "optB88-vdW": 1.49, "RPBE": 2.31, "range": "0.82 eV, 46% of their mean size (0.28 eV without RPBE)", "signs": "agree"}, "desorption": {"about": "Whole, by detailed balance with an ideal gas, assuming that every collision sticks with no barrier, on 15 sites a nm². It may react sooner. The adsorbate's atoms vibrate harmonically on a rigid slab, with imaginary modes and those under 50 cm⁻¹ raised to that, which understates the entropy of what is loosely bound.", "°C": [200, 300, 400], "rev-vdW-DF2_zero_point_change_on_adsorbing_eV": 0.09, "free_energy_of_adsorption_at_10_Pa_eV": {"rev-vdW-DF2": [-0.36, -0.09, 0.18], "r²SCAN+rVV10": [-0.51, -0.24, 0.02], "optB88-vdW": [-0.3, -0.03, 0.23], "RPBE": [0.41, 0.68, 0.95]}, "log10_rate_constant_per_s": {"rev-vdW-DF2": [0.4, 3.4, 5.4], "r²SCAN+rVV10": [-1.2, 2.0, 4.3], "optB88-vdW": [1.0, 3.9, 5.9], "RPBE": [8.6, 10.1, 11.2], "range": [9.8, 8.1, 6.9], "range_without_RPBE": [2.2, 1.9, 1.6]}}, "in_rev-vdW-DF2": {"bonded": "C to 1 Mo and 1 Si; N to 1 Mo and 2 Si", "bonds_to_the_slab_Å": {"C1–Si(s)": [1.89], "C1–Mo(s)": [2.25], "N3–Si(s)": [1.83, 1.97], "N3–Mo(s)": [2.2]}, "own_bonds_Å": {"C1–H2": 1.1, "C1–N3": 1.43}, "bader_charge_e": -2.1, "bader_charges_e": {"C1": -0.5, "H2": 0.06, "N3": -1.65}, "work_function_eV": {"clean": 4.58, "with_it": 4.45}, "d_band_centre_of_the_bonded_atoms_when_clean_eV": -0.28, "largest_move_of_a_slab_atom_Å": 0.87, "wavenumbers_cm-1": "322 399 455 523 620 744 1003 1201 3022", "poses_and_their_eV_above_it_on_the_structures_mesh": [["C to 1 Mo and 1 Si; N to 1 Mo and 2 Si", 0.0], ["C to 1 Si; N to 2 Si", 0.31], ["C to 1 Mo and 1 Si; N to 1 Mo and 1 Si", 0.43], ["C to 1 Mo and 1 Si; N to 1 Mo and 1 Si", 0.47], ["C to 1 Si; N to 1 Si", 0.62]], "structure_Å": "C1 0.00 0.00 0.94; H2 0.65 -0.50 1.67; N3 0.42 1.32 0.58; Mo(s) 0.59 0.06 -1.22; Si(s) -1.39 -0.90 0.04; Si(s) -0.42 2.63 -0.39; Si(s) 2.32 1.53 0.11"}, "doubts": ["Some of these results are doubtful; see the notes after them."], "notes_on_the_results": {"doubts": ["It moves distant atoms of the slab by up to 0.58 Å, so its energy may include a change of the face itself."]}, "run_times": ["a search for a fragment's poses with the learned potential PET-MAD (87 atoms): 210 s on 16 vCPUs (AMD EPYC).", "relaxations with a learned potential, and not DFT (87 atoms): 10 s on one shared H100.", "rev-vdW-DF2 relaxation of a slab, 6 runs (84 to 87 atoms): 23 to 106 s each on 16 vCPUs (AMD EPYC).", "rev-vdW-DF2 single point on a slab, with a search for lower electronic states, 3 runs (84 to 87 atoms): 14 to 293 s each on 16 vCPUs (AMD EPYC).", "r²SCAN+rVV10 single point on a slab, with a search for lower electronic states, 2 runs (84 to 87 atoms): 67 to 164 s each on 16 vCPUs (AMD EPYC).", "optB88-vdW single point on a slab, with a search for lower electronic states, 2 runs (84 to 87 atoms): 36 to 54 s each on 16 vCPUs (AMD EPYC).", "RPBE single point on a slab, with a search for lower electronic states, 2 runs (84 to 87 atoms): 15 to 33 s each on 16 vCPUs (AMD EPYC).", "rev-vdW-DF2 force constants of an adsorbate by finite differences in the DFT code (87 atoms): 255 s on 16 vCPUs (AMD EPYC)."]}